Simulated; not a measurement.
{"fragment": "CuI", "formula": "CuI", "covered_by": "Al*, 23 in the cell, or 15.7 a nm²", "face": "θ-CuAl₂(001)", "about": "Part of a network of reactions for the thermal atomic layer deposition of CuAl2 on itself. The slab was cut from the crystal at rev-vdW-DF2's lattice (a = 6.044, c = 4.870 Å), and is 7.1 Å thick, with its lowest 55% of atoms held and Al outermost. In rev-vdW-DF2 it had the lowest surface energy of 29 endings of 9 low-index faces that aren't polar, each in its smallest cell, at chemical potentials midway between those of the film's equilibria with its two neighbouring solids. In rev-vdW-DF2's tests of this slab with Cl, CO and an adatom, a finer k-mesh than the energies' moved an energy of adsorption by up to 0.07 eV (5.8%), a wider cell (where the site was the same) by 0.02 eV (1.8%), and more held layers by 0.10 eV (8.0%), where the percentages are of those energies' mean size. The film is taken to be this form of the crystal, though it may grow in another, or be amorphous.", "method": "Plane-wave PAW DFT in our DFT code. rev-vdW-DF2 made the structures and vibrations, from starts that learned potentials proposed, and r²SCAN+rVV10, optB88-vdW and RPBE are single points on those structures. optB88-vdW is close kin to rev-vdW-DF2, so their agreement shows little. RPBE has no dispersion, so it binds large fragments too weakly, to the slab and to each other. A star marks what is adsorbed. Energies are electronic, with no zero-point energy unless they say so. PET-MAD ran with D3 dispersion. The slab is Al64Cu24, with its lowest 48 atoms held, in a cell of 1.46 nm² by 27.5 Å, with a dipole correction. Its k-mesh is 3×3 for structures and 3×3 for energies, which are extrapolated from a Gaussian smearing of 0.2 eV. Each energy had a search for lower electronic states. rev-vdW-DF2's also tested for a magnet, and the other methods have spin only where it found one. In a bond or a structure the slab's atoms are marked (s) and the layer's (l), and z is from the slab's highest atom under the layer alone. Atoms count as bonded within 1.22 times the sum of their covalent radii plus 0.1 Å, and hollows of different stacking aren't told apart. Wavenumbers are with the slab held still, so by the reduced mass the stretch of a bond to one of its atoms is too low, by up to about half where that atom is much the lighter. The layer is held still too, so the stretch of a heavy atom's bond to one of its light atoms can be several times too low. The layer serves as the surface. Its atoms stay near their places in the lowest arrangement found in which all touch the slab, and none of the slab's moves by over about 1.8 Å. Each energy is taken against that layer alone. Whatever the equation names is added to the whole layer. Whether such a layer would form, or last at a process's temperature, isn't tested here.", "the_layer_alone_in_rev-vdW-DF2": {"copies_by_their_bonds": {"Al to 4 Al and 1 Cu": 7, "Al to 1 Al": 6, "Al to 2 Al": 5, "Al to 3 Al": 3, "no bond to the slab": 2}, "contacts_of_bonding_length_between_copies": {"Al–Al": 59}}, "known_errors": ["Against 9 binding energies of H, O and small molecules on Ru, Rh and Ir, derived from measurements, the mean absolute error was 0.33 eV (29% of the mean size) in rev-vdW-DF2, 0.49 (43%) in r²SCAN+rVV10, 0.33 (29%) in optB88-vdW and 0.29 (25%) in RPBE. In rev-vdW-DF2, all of them were too strong. RPBE's error is mostly that of NH₃ and two alkanes, which it binds too weakly or not at all. In rev-vdW-DF2, 7 differences between them of over 0.2 eV (0.61 on average) were 25% off, and 100% had the right sign. So rev-vdW-DF2 missed our pass mark (0.2 eV and 25%, with differences under 50% off and 85% right in sign). Trends between faces are barely tested. No measured case had a halogen, a precursor or a large ligand, or was on Mo or a compound.", "In all 26 whole reactions that were checked against tabulated enthalpies (of metal halides, carbonyls and RuO₄), all four methods put the way from the gaseous precursor to the film too far uphill, by a mean 1.6 to 1.9 eV a molecule (47% to 57% of the mean size). Their spread doesn't show this error, and how it's shared among the steps is unknown.", "That check is of clean faces. Among spectators only two values were checked, water's binding among O on Ru and CO's barrier to burning among O on Rh (with 0.44 of a layer, against the measured 0.5), and the mean absolute error was 0.18 eV (20% of the mean size) in rev-vdW-DF2, 0.33 (37%) in r²SCAN+rVV10, 0.18 (21%) in optB88-vdW and 0.27 (30%) in RPBE. These are too few for a pass.", "A lower arrangement may exist. A fragment that is no step's reactant has seldom had such a start.", "Of 161 random states and tops on covered faces, a search twice as long from another seed found one lower by over 0.1 eV for 29 (18%), by 1.12 eV at most, and only a higher one for 25. It found one for 1 of the 2 that had none.", "In 14 random cases with no spin in the narrower cells, VASP's r²SCAN+rVV10 gave the saddles' heights over their two ends within 0.008 eV of this program's on average (1.0% of their mean size), and 0.04 eV at worst."], "search": "The learned potential PET-MAD relaxed 40 starts, and then 16 changes to the lowest. The starts brought the free molecule down onto the layer, and as that could bond its centre to the surface, 24 more were docked. Another learned potential relaxed the lowest again, with more starts. DFT relaxed 5 of the proposed structures.", "reaction": "CuI(g) → CuI*", "its_energy_eV": {"covered": {"rev-vdW-DF2": -3.44, "r²SCAN+rVV10": -3.96, "optB88-vdW": -3.4, "RPBE": -2.69, "range": "1.27 eV, 38% of their mean size (0.56 eV without RPBE)", "signs": "agree"}, "clean": {"rev-vdW-DF2": -3.19, "r²SCAN+rVV10": -3.51, "optB88-vdW": -3.18, "RPBE": -2.55}}, "rise_from_the_clean_face_eV": {"rev-vdW-DF2": -0.25, "r²SCAN+rVV10": -0.45, "optB88-vdW": -0.22, "RPBE": -0.13, "range": "0.32 eV, 122% of their mean size (0.23 eV without RPBE)", "signs": "agree"}, "in_rev-vdW-DF2": {"bonded": "Cu to 6 Al; I to 1 Al", "bonded_on_the_clean_face": "Cu to 4 Al and 1 Cu; I to 1 Al", "bonds_to_the_slab_Å": {"Cu1–Al(l)": [2.44, 2.46, 2.47, 2.49, 2.6], "Cu1–Al(s)": [2.69], "I2–Al(l)": [2.68]}, "own_bonds_Å": {"Cu1–I2": 2.81}, "bader_charge_e": -1.92, "bader_charges_e": {"Cu1": -1.34, "I2": -0.58}, "work_function_eV": {"the_layer_alone": 4.32, "with_it": 4.48}, "structure_Å": "Cu1 0.00 0.00 2.50; I2 -1.01 0.38 5.10; Al(s) -0.30 -0.49 -0.12; Al(l) 1.91 1.50 2.05; Al(l) -2.56 0.12 2.93; Al(l) -0.98 1.92 1.35; Al(l) 1.68 -1.52 1.47; Al(l) -1.28 -2.04 2.01"}, "doubts": ["Some of these results are doubtful; see the notes after them."], "notes_on_the_results": {"doubts": ["CuI* moves distant atoms of the slab or the layer by up to 1.24 Å, so its energy may include a change of the face itself.", "On PET-MAD 7 of 40 starts of CuI* broke up, so it may split as it lands. Its state is only the lowest that stayed whole."]}, "run_times": ["a search for a fragment's layers with the learned potential PET-MAD (116 atoms): 3,541 s on 16 vCPUs (AMD EPYC).", "anneals by molecular dynamics, and relaxations with a learned potential, and not DFT (111 atoms): 121 s on one shared H100.", "relaxations with a learned potential, and not DFT, 2 runs (111 to 113 atoms): 2 to 4 s each on one shared H100.", "rev-vdW-DF2 relaxation of a slab in our DFT code, 8 runs (111 atoms): 81 to 218 s each on 16 vCPUs (AMD EPYC).", "rev-vdW-DF2 single point on a slab in our DFT code, with a search for lower electronic states, 4 runs (111 to 113 atoms): 62 to 298 s each on 16 vCPUs (AMD EPYC, Intel Xeon).", "a search for a fragment's poses with the learned potential PET-MAD (113 atoms): 411 s on 16 vCPUs (AMD EPYC).", "rev-vdW-DF2 relaxation of a slab in our DFT code, 5 runs (113 atoms): 144 to 425 s each on 32 vCPUs (AMD EPYC, Intel Xeon).", "r²SCAN+rVV10 single point on a slab in our DFT code, with a search for lower electronic states, 2 runs (111 to 113 atoms): 134 to 385 s each on 16 vCPUs (AMD EPYC, Intel Xeon).", "optB88-vdW single point on a slab in our DFT code, with a search for lower electronic states, 2 runs (111 to 113 atoms): 56 to 120 s each on 16 vCPUs (AMD EPYC, Intel Xeon).", "RPBE single point on a slab in our DFT code, with a search for lower electronic states, 2 runs (111 to 113 atoms): 63 to 135 s each on 16 vCPUs (Intel Xeon).", "rev-vdW-DF2 force constants of an adsorbate by finite differences in our DFT code (113 atoms): 313 s on 16 vCPUs (AMD EPYC)."]}